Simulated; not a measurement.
{"formula": "LaSi5", "space_group": "C2/m", "property": "electron–phonon coupling and superconductivity", "method": {"name": "An attempt at harmonic phonons and their coupling to the electrons by linear response in r²SCAN, without spin–orbit coupling", "program": "dft", "known_error": "In our tests, several metals that have been made had an imaginary phonon in PBEsol, and of the 48 that didn't, three had one in r²SCAN."}, "structure": {"cell": {"a": 15.022, "b": 3.919, "c": 8.913, "beta": 106.36}, "sites": [["La", "4i", 0.0788, 0, 0.2565], ["Si", "4i", 0.1389, 0, 0.6967], ["Si", "4i", 0.1682, 0, -0.0262], ["Si", "4i", 0.261, 0, 0.5798], ["Si", "4i", 0.4314, 0, 0.0374], ["Si", "4i", 0.4517, 0, 0.3722]], "relaxed_in": "r²SCAN", "starting_structure": "a calculated one from the Materials Project"}, "values": {"electron_phonon_coupling_lambda": null, "superconducting_temperature_K": null}, "measured": ["The measured superconducting critical temperature is 11.5 K (quoted by de la Venta et al., Journal of Magnetism and Magnetic Materials, 2013)."], "ground_state": {"method": "r²SCAN", "program": "dft", "energy_above_hull_meV_per_atom": 187, "magnetic_order": "none"}, "notes_on_the_results": {"notes": ["No value is given. In r²SCAN it has an imaginary harmonic phonon, of 10.3i meV at Γ. The crystal may distort, or be held by its atoms' own motion, or the functional may be wrong. In that phonon, Si has 96% of the atoms' mean square displacement. That displacement is 100% in the plane of a and c. Of the mean square motion between Si and its nearest neighbours (Si), 2% is along the bonds and the rest across them."]}, "run_times": {"this_property": ["r²SCAN single point (12 atoms, 36 k-points): 5 s on 4 vCPUs (AMD EPYC).", "r²SCAN single point (12 atoms, 400 k-points): 5 s on 16 vCPUs (AMD EPYC).", "r²SCAN relaxation (12 atoms, 160 k-points, 4 steps): 5 s on 16 vCPUs (AMD EPYC).", "r²SCAN DFPT electron–phonon coupling with its ground state, Boltzmann resistivity and Eliashberg equations, stopped early after an imaginary phonon (12 atoms, 243 k-points, 9-point q-mesh): 4.9 min on 60 vCPUs (AMD EPYC).", "Together these used 5.0 vCPU-hours."]}}